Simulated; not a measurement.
{"property": "the formation energy of a kink in a step, from a kinked vicinal face", "crystal": "fcc Ni", "terrace": "(111)", "step": "the B step (close-packed, with a triangular microfacet)", "kinked_faces": "(13 15 7)", "series": ["Kinks in the B step (close-packed, with a triangular microfacet) on Ni(111), by the kinks' spacing", "Kinks every 3.5 periods in the B step (close-packed, with a triangular microfacet) between the (111) terraces of fcc crystals, by the crystal"], "method": "Plane-wave PAW DFT in VASP 6.6.1, in r²SCAN+rVV10, PBEsol, RPBE and LDA, with the dataset Ni (made for PBE), a cutoff of 400 eV and 0.3 eV of first-order Methfessel–Paxton smearing, from which the energies are extrapolated to none. In rVV10, b is 11.95. PBEsol relaxed the atoms, keeping their symmetry, until no force passed 0.009 eV/Å, with rough real-space projectors and at least 12 k-points in the whole zone. Each method's energy is a single point on that structure, stretched to the method's own bulk lattice, on at least 64 k-points in PBEsol and as dense a mesh in the others. Each slab's energy includes a small correction for the truncation of its Ewald sum. The runs began ferromagnetic, with collinear spins. There is no spin–orbit, zero-point or thermal term. No reconstruction was tried, though some real faces and edges have one.", "definitions": "At a kink a step moves sideways by one row of atoms. Its energy is that of a vicinal face with regularly kinked steps, less that of its terraces, from flat slabs, and less that of the same length of straight step, from a vicinal face with nearly the same terraces' width and thickness. It includes the kinks' interaction at this spacing. The distance between thermal kinks is an estimate for independent single kinks with no vibrational entropy: a × (1 + exp(ε/kT)/2), where a is the spacing of the edge's atoms and ε is the kink's energy. Each slab was cut from the bulk crystal with a centre of inversion, so that its two faces are alike, and no atom is held. Lengths are in Å, and atoms are listed from the outermost in. Neighbours are those within 2.94 Å as cut. An atom's move and the mean change in its distances to them are from the slab as cut. Its d centre is the mean energy of its filled d states, relative to the Fermi level. Its moment is that within its PAW sphere.", "kink_energy_meV": {"r²SCAN+rVV10": 257, "PBEsol": 225, "RPBE": 190, "LDA": 238}, "changes_in_PBEsol's_kink_energy_in_numerical_checks": {"slabs about 9.5 Å thick in place of 12.5": "+17 meV (7%)", "a k-mesh about 1.25 times as coarse each way": "-1 meV (0%)"}, "mean_distance_between_thermal_kinks_nm": {"25 °C": {"r²SCAN+rVV10": 2700.0, "PBEsol": 790.0, "RPBE": 200.0, "LDA": 1300.0}, "200 °C": {"r²SCAN+rVV10": 68.0, "PBEsol": 31.0, "RPBE": 13.0, "LDA": 42.0}, "400 °C": {"r²SCAN+rVV10": 11.0, "PBEsol": 6.2, "RPBE": 3.5, "LDA": 7.7}}, "straight_step's_energy_at_this_thickness_meV_per_period": {"r²SCAN+rVV10": 418, "PBEsol": 419, "RPBE": 332, "LDA": 445}, "in_PBEsol": {"kinked_slabs": [{"kinks'_spacing_ang": 8.6, "terraces'_mean_width_ang": 7.1, "missing_neighbours_per_kink_beyond_the_straight_step's": 1.0, "fall_in_the_kink's_energy_by_relaxation_meV": 16, "face": "(13 15 7)", "atoms": {"Ni": 73}, "thickness_in_the_terrace's_layers": 6.3, "cell_ang": [[8.827, 0.0, 0.0], [1.697, 7.145, 0.0], [0.0, 0.0, 23.8]], "upper_face's_atoms_that_lack_neighbours": ["Ni at 8.16 5.97 17.68; 6 neighbours; moved by +0.01 -0.06 -0.14; bonds -2.7%; d centre -1.62 eV; 0.77 μB", "Ni at 1.68 5.42 17.54; 7 neighbours; moved by -0.01 -0.04 -0.12; bonds -2.0%; d centre -1.72 eV; 0.75 μB", "Ni at 4.06 4.86 17.39; 7 neighbours; moved by -0.01 -0.04 -0.11; bonds -1.8%; d centre -1.71 eV; 0.74 μB", "Ni at 6.46 4.32 17.25; 8 neighbours; moved by +0.01 -0.02 -0.07; bonds -1.2%; d centre -1.76 eV; 0.71 μB", "Ni at 8.83 3.76 17.12; 9 neighbours; moved by +0.00 -0.02 -0.04; bonds -0.9%; d centre -1.84 eV; 0.69 μB", "Ni at 2.38 3.20 16.96; 9 neighbours; moved by +0.00 -0.01 -0.04; bonds -0.9%; d centre -1.85 eV; 0.70 μB", "Ni at 4.76 2.65 16.81; 9 neighbours; moved by +0.00 +0.01 -0.03; bonds -0.8%; d centre -1.85 eV; 0.69 μB", "Ni at 7.13 2.08 16.66; 9 neighbours; moved by +0.00 +0.00 -0.01; bonds -0.6%; d centre -1.83 eV; 0.69 μB", "Ni at 0.68 1.53 16.50; 9 neighbours; moved by +0.00 +0.01 -0.01; bonds -0.6%; d centre -1.84 eV; 0.69 μB", "Ni at 3.06 0.97 16.34; 9 neighbours; moved by +0.00 +0.02 +0.00; bonds -0.6%; d centre -1.84 eV; 0.69 μB", "Ni at 5.43 0.40 16.20; 10 neighbours; moved by +0.00 +0.02 +0.03; bonds -0.3%; d centre -1.92 eV; 0.65 μB", "Ni at 9.52 7.01 16.04; 11 neighbours; moved by +0.01 +0.04 +0.03; bonds -0.3%; d centre -2.03 eV; 0.63 μB", "Ni at 3.07 6.43 15.88; 11 neighbours; moved by +0.01 +0.03 +0.03; bonds -0.2%; d centre -2.03 eV; 0.63 μB", "Ni at 5.44 5.87 15.73; 11 neighbours; moved by +0.01 +0.03 +0.05; bonds -0.1%; d centre -2.02 eV; 0.64 μB"]}], "straight_slab": {"terraces'_width_ang": 7.1, "face": "(221)", "atoms": {"Ni": 21}, "thickness_in_the_terrace's_layers": 6.3, "cell_ang": [[2.448, 0.0, 0.0], [0.0, 7.344, 0.0], [0.0, 0.0, 23.5]], "upper_face's_atoms_that_lack_neighbours": ["Ni at 0.00 5.67 17.41; 7 neighbours; moved by +0.00 -0.04 -0.11; bonds -1.9%; d centre -1.69 eV; 0.73 μB", "Ni at 1.22 3.67 16.91; 9 neighbours; moved by +0.00 +0.00 -0.03; bonds -0.9%; d centre -1.85 eV; 0.69 μB", "Ni at 0.00 1.65 16.37; 9 neighbours; moved by +0.00 +0.02 +0.00; bonds -0.5%; d centre -1.82 eV; 0.69 μB", "Ni at 1.22 6.97 15.83; 11 neighbours; moved by +0.00 +0.04 +0.04; bonds -0.2%; d centre -2.02 eV; 0.62 μB"]}}, "bulk_lattices_ang": {"r²SCAN+rVV10": {"a": 3.47}, "PBEsol": {"a": 3.462}, "RPBE": {"a": 3.554}, "LDA": {"a": 3.426}}, "bulk_moments_muB": {"r²SCAN+rVV10": 0.73, "PBEsol": 0.63, "RPBE": 0.66, "LDA": 0.6}, "run_times": ["r²SCAN+rVV10 fit of a bulk lattice, in VASP (1 atoms): 470 s on 16 vCPUs (AMD EPYC).", "PBEsol fit of a bulk lattice, in VASP (1 atoms): 123 s on 16 vCPUs (AMD EPYC).", "RPBE fit of a bulk lattice, in VASP (1 atoms): 62 s on 16 vCPUs (Intel Xeon).", "LDA fit of a bulk lattice, in VASP (1 atoms): 122 s on 16 vCPUs (AMD EPYC).", "PBEsol relaxation of a slab, in VASP, 12 runs (4 to 21 atoms): 81 to 776 s each on 16 vCPUs (AMD EPYC).", "r²SCAN+rVV10 single point of a slab, in VASP, 11 runs (4 to 21 atoms): 374 to 4,939 s each on 16 vCPUs (AMD EPYC).", "PBEsol relaxation of a slab, in VASP, 2 runs (55 to 73 atoms): 2,039 to 4,246 s each on 32 vCPUs (AMD EPYC, Intel Xeon).", "r²SCAN+rVV10 single point of a slab, in VASP (73 atoms): 37,153 s on 32 vCPUs (AMD EPYC).", "PBEsol single point of a slab, in VASP, 13 runs (4 to 21 atoms): 95 to 1,869 s each on 16 vCPUs (AMD EPYC).", "PBEsol single point of a slab, in VASP, 3 runs (55 to 73 atoms): 8,451 to 12,620 s each on 32 vCPUs (AMD EPYC).", "RPBE single point of a slab, in VASP, 11 runs (4 to 21 atoms): 90 to 1,719 s each on 16 vCPUs (AMD EPYC).", "RPBE single point of a slab, in VASP (73 atoms): 14,510 s on 32 vCPUs (AMD EPYC).", "LDA single point of a slab, in VASP, 11 runs (4 to 21 atoms): 121 to 2,387 s each on 16 vCPUs (AMD EPYC).", "LDA single point of a slab, in VASP (73 atoms): 14,338 s on 32 vCPUs (AMD EPYC)."]}